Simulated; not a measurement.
{"formula": "MnRhIr2", "space_group": "P4/mmm", "property": "altermagnetism and spin splitting", "method": {"name": "r²SCAN", "program": "dft", "known_error": "Its classing of a given order agreed with a second analysis for all 137 antiferromagnets in our tests, so it is as sure as the calculated order and structure."}, "notes": ["The values leave out spin–orbit coupling.", "The remaining notes are on the crystal's structure and ground state.", "r²SCAN can give a metal moments that are too large, or that the real one lacks, and can choose the wrong order."], "caution": "The crystal's structure or ground state is in some doubt; see the notes after the results.", "structure": {"cell": {"a": 3.812, "c": 3.81}, "sites": [["Mn", "1a", 0, 0, 0], ["Rh", "1c", 0.5, 0.5, 0], ["Ir", "2e", 0, 0.5, 0.5]], "relaxed_in": "r²SCAN", "starting_structure": "a calculated one from the Open Quantum Materials Database"}, "values": {"is_altermagnet": false, "largest_spin_moment_within_a_sphere_μB": 3.51}, "ground_state": {"method": "r²SCAN", "program": "dft", "energy_above_hull_meV_per_atom": 21, "magnetic_order": "antiferromagnetic"}, "notes_on_the_results": {"notes": ["In the calculated order, spins are opposed in 1/3 of the Mn–Mn pairs at 3.81 Å and in 2/3 at 5.39 Å. The real crystal's pattern can be another.", "It isn't an altermagnet, since a translation takes one spin's atoms to the other's, which makes the two spins' bands the same at every k-point. None of the orders that were searched is one.", "The remaining notes are on the crystal's structure and ground state.", "In its magnetic order, a distortion strains the crystal by up to 0.3%, which is averaged out in the structure that is given."]}}